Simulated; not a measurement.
{"material": "amorphous SiO₂/largely crystalline HfO₂ with an oxide layer of 75% Tc and 25% Ba", "family": "dipole layers between amorphous silica and largely crystalline hafnia", "design": {"dopant": "Tc", "codopant": "Ba", "share": 25}, "added_cations_1e14_per_cm2": {"Ba": 1.81, "Tc": 5.44}, "method": "Learned potentials made this structure. NEP89 quenched the two films, and PET-MAD relaxed them, and then, with every mass set to 25 u, melted the middle of the stack at 5000 K, held it at 3200 K for 4.5 ps, cooled it to 1400 K in 9 ps and then to 100 K, and relaxed it. r²SCAN at 500 eV (PAW, Γ point, dipole correction) then relaxed it for up to 12 steps, towards 0.12 eV/Å. Atoms tagged 0 stayed where the potentials put them, and those tagged 2 moved as one body. The undoped stacks' and crystalline oxides' values were calculated beforehand in the DFT code, with the same PAW files. A threshold shift is the vacuum step of a blank, which is the same stack with a layer of HfO₂, less this stack's. In trials with Tc alone, no chain of bonds joined the silica to the hafnia in 8 of 11 cells. The shift of such a cell is that of two separate faces with the oxide between them, and not of a bonded gate stack.", "check_against_measurements": "This method missed its check: for six elements, differences between mean shifts were 0.32 V off, where 0.25 was allowed and predicting no change gives 0.44. That supports a large change's direction, and not its size. The other quantities are unchecked. No measured shift was compared for Ba. No measured shift was compared for Tc.", "limits": "There is no silicon channel, gate metal or fixed charge, and the layer was put at the interface by hand. The potentials have no explicit long-range electrostatics. PET-MAD's energies favour large dipoles more than r²SCAN's do, so it probably exaggerates differences between layers. The slab's free faces can set its gap. The melt's height is fixed by an assumed volume for each oxide, which the added thickness mostly repeats.", "note": "This is one small glass. Its step scatters from glass to glass by 0.6 to 1.2 V, depending on the layer, so only the mean of many is a prediction. A state's shares are as the DFT code divides it among the atoms, and another division would give other shares.", "zero_of_the_shifts": "The blank only adds HfO₂ to HfO₂, which should shift nothing, yet its vacuum step lies 0.26 ± 0.05 V from that of the stack with no layer, for an unknown cause. So the zero of these shifts is unsure by about that much, and those from the blank were mostly more negative than the measured ones.", "r2SCAN": {"vacuum_step_hafnia_less_silica_eV": -0.178, "slab_gap_eV": 1.47, "highest_filled_state_shares": {"O": 0.95, "Si": 0.0, "Hf": 0.05, "Tc": 0.0, "Ba": 0.0}, "lowest_empty_state_shares": {"O": 0.48, "Si": 0.0, "Hf": 0.02, "Tc": 0.5, "Ba": 0.0}, "threshold_shift_V": -1.651, "largest_force_left_eV_per_angstrom": 0.647, "dopants": {"Ba": {"effective_coordination_number": 6.27, "oxygen_bond_angstrom": 2.74, "share_of_its_oxygens_on_Si": 0.21, "share_of_its_oxygens_on_Hf": 0.36}, "Tc": {"effective_coordination_number": 3.94, "oxygen_bond_angstrom": 1.714, "share_of_its_oxygens_on_Si": 0.0, "share_of_its_oxygens_on_Hf": 0.29}}, "Si_O_Si_bridges": 48, "oxygens_on_one_Si": 0, "O_O_bonds": 0}, "structure_from_the_learned_potentials": {"cell_angstrom": [10.5, 10.5, 32.0], "elements": "O O Si O O Si O O O O Si Si O Si O O Si Si Si O Si O O O Si Si O O O O Si Si O O O O Si O O O O O Si O Si Si O Si O O O O Si O O O O O O O O Si O Si Si Si O O Si O O O O O Hf O O O O O O Hf Hf Hf Hf O Hf Hf O O O O O O O Hf O Hf O O O O O O Hf O Hf Hf O O Hf O Hf O O O O O Hf Hf Hf O O Hf O O O Hf O O O Hf Hf O O Hf O O O O Hf Hf O O Tc O O O O Tc O O Tc Tc O O O O Ba O O O Ba O O O O O O O O Tc Tc O O", "tags": "1001110011011110011100101001010001101000000101000011000101100111111101012112212121111221111122222121122112221122212211111111222211122122121122221111111111111111111111111111111", "positions_angstrom": [[10.033, 5.409, 10.404], [4.109, 6.675, 7.557], [1.584, 4.051, 8.08], [9.202, 9.53, 12.306], [9.468, 6.945, 12.285], [0.814, 4.464, 10.828], [2.352, 7.379, 5.804], [8.678, 5.124, 7.697], [3.651, 2.18, 10.269], [8.61, 3.271, 9.74], [1.629, 8.667, 6.524], [8.802, 5.662, 11.479], [1.195, 8.406, 12.792], [1.678, 8.912, 9.702], [6.571, 10.072, 12.275], [1.655, 8.47, 8.15], [7.398, 9.168, 8.613], [2.792, 8.221, 12.328], [8.01, 10.345, 11.554], [7.269, 5.932, 11.04], [3.836, 0.393, 6.382], [2.869, 3.189, 7.612], [3.258, 6.801, 13.019], [0.127, 3.354, 7.916], [3.332, 5.428, 12.119], [7.943, 5.652, 6.333], [7.91, 9.407, 5.513], [2.158, 10.478, 9.765], [6.96, 10.434, 7.693], [0.213, 8.627, 10.383], [5.672, 6.67, 7.977], [6.789, 10.482, 6.072], [5.194, 10.15, 5.832], [2.703, 8.09, 10.689], [3.886, 9.39, 12.674], [5.534, 3.272, 6.738], [10.278, 8.38, 11.941], [0.074, 8.82, 6.036], [6.182, 8.06, 8.672], [6.534, 6.389, 6.645], [7.602, 4.289, 5.461], [2.514, 9.981, 6.13], [3.943, 3.288, 6.382], [4.743, 10.345, 10.382], [9.007, 8.393, 6.239], [4.998, 10.399, 11.996], [3.984, 0.674, 7.987], [2.973, 6.073, 6.551], [8.116, 2.613, 7.364], [3.692, 1.853, 5.628], [0.223, 2.997, 11.249], [1.856, 4.336, 9.636], [9.042, 3.619, 8.212], [3.614, 4.779, 5.728], [7.008, 1.477, 5.428], [4.496, 5.838, 11.05], [8.846, 6.849, 5.686], [1.677, 5.26, 11.953], [9.145, 9.305, 15.848], [8.65, 8.45, 7.837], [5.913, 5.393, 8.945], [3.617, 0.7, 9.558], [8.453, 1.437, 11.623], [9.082, 2.876, 11.245], [4.496, 2.769, 11.556], [5.895, 5.167, 10.536], [0.894, 2.93, 14.392], [5.805, 3.594, 10.977], [7.038, 2.917, 6.198], [7.86, 9.754, 10.045], [1.665, 5.462, 7.302], [4.811, 1.46, 12.46], [0.476, 5.932, 26.566], [4.077, 9.094, 16.247], [3.002, 4.227, 22.447], [8.116, 7.673, 24.557], [5.396, 0.678, 24.752], [1.166, 0.588, 20.959], [8.161, 2.421, 26.512], [6.704, 2.339, 22.642], [0.471, 2.432, 26.571], [7.797, 0.621, 22.496], [2.753, 7.61, 22.398], [10.459, 6.114, 21.202], [5.14, 9.448, 21.188], [0.469, 9.435, 26.572], [6.869, 4.172, 26.139], [7.805, 7.672, 22.407], [9.278, 9.449, 22.918], [4.026, 0.689, 20.98], [9.105, 0.384, 20.783], [10.383, 7.107, 16.907], [8.116, 4.17, 24.554], [8.161, 9.418, 26.518], [5.396, 4.178, 24.749], [1.618, 7.683, 26.143], [0.146, 0.68, 24.755], [2.654, 0.709, 22.44], [2.866, 7.689, 24.556], [5.931, 6.685, 14.389], [6.893, 5.935, 22.143], [8.116, 0.67, 24.559], [5.396, 7.681, 24.751], [4.051, 2.402, 22.908], [5.335, 2.398, 21.058], [0.144, 7.682, 24.756], [4.28, 2.428, 25.038], [6.867, 7.673, 26.142], [9.266, 2.238, 22.8], [6.66, 9.405, 22.723], [1.616, 0.682, 26.146], [8.166, 5.917, 26.512], [9.532, 2.427, 25.04], [9.578, 4.19, 21.051], [5.72, 2.426, 26.566], [2.912, 9.434, 26.516], [7.334, 0.309, 17.93], [0.601, 2.806, 19.236], [7.847, 4.151, 22.257], [0.155, 9.381, 21.387], [7.848, 9.718, 19.54], [1.55, 9.417, 22.801], [1.24, 7.746, 20.94], [10.483, 2.256, 21.17], [2.867, 4.181, 24.553], [2.917, 5.933, 26.507], [2.914, 2.436, 26.515], [9.534, 5.927, 25.04], [3.989, 5.954, 22.964], [1.553, 2.678, 22.276], [4.055, 3.943, 20.795], [9.53, 9.43, 25.044], [6.865, 0.673, 26.143], [6.788, 8.308, 20.484], [5.723, 5.926, 26.563], [4.284, 5.929, 25.034], [4.949, 9.494, 18.919], [0.146, 4.177, 24.755], [9.324, 6.076, 22.89], [3.996, 9.461, 22.912], [1.621, 4.18, 26.141], [4.279, 9.43, 25.042], [5.719, 9.426, 26.57], [2.867, 0.687, 24.56], [6.54, 5.399, 15.303], [0.799, 0.163, 14.936], [3.698, 3.874, 12.468], [5.837, 3.981, 14.7], [4.039, 7.803, 20.925], [3.717, 8.752, 17.857], [5.26, 2.159, 18.838], [9.188, 4.418, 17.768], [9.395, 8.455, 17.263], [0.283, 4.203, 18.214], [8.718, 4.183, 12.233], [6.138, 5.618, 16.968], [10.299, 2.015, 16.815], [1.308, 4.414, 16.866], [5.581, 5.886, 19.661], [7.174, 2.934, 16.98], [5.258, 1.203, 16.206], [2.533, 1.739, 16.373], [0.236, 5.406, 14.585], [8.28, 5.38, 15.079], [0.64, 5.557, 19.257], [1.579, 5.674, 22.241], [9.216, 7.817, 20.869], [3.73, 7.047, 18.046], [6.829, 3.72, 20.594], [9.866, 9.497, 18.621], [2.162, 9.329, 18.2], [6.228, 1.65, 17.489], [1.018, 1.692, 15.628], [6.613, 0.499, 20.666], [7.851, 8.009, 17.925]]}, "structure_after_r2SCAN": {"cell_angstrom": [10.5, 10.5, 32.0], "elements": "O O Si O O Si O O O O Si Si O Si O O Si Si Si O Si O O O Si Si O O O O Si Si O O O O Si O O O O O Si O Si Si O Si O O O O Si O O O O O O O O Si O Si Si Si O O Si O O O O O Hf O O O O O O Hf Hf Hf Hf O Hf Hf O O O O O O O Hf O Hf O O O O O O Hf O Hf Hf O O Hf O Hf O O O O O Hf Hf Hf O O Hf O O O Hf O O O Hf Hf O O Hf O O O O Hf Hf O O Tc O O O O Tc O O Tc Tc O O O O Ba O O O Ba O O O O O O O O Tc Tc O O", "tags": "1001110011011110011100101001010001101000000101000011000101100111111101012112212121111221111122222121122112221122212211111111222211122122121122221111111111111111111111111111111", "positions_angstrom": [[10.055, 5.42, 10.415], [4.109, 6.675, 7.557], [1.584, 4.051, 8.08], [9.196, 9.546, 12.297], [9.496, 6.979, 12.255], [0.845, 4.492, 10.846], [2.352, 7.379, 5.804], [8.678, 5.124, 7.697], [3.662, 2.205, 10.251], [8.63, 3.278, 9.736], [1.629, 8.667, 6.524], [8.825, 5.669, 11.485], [1.194, 8.434, 12.791], [1.689, 8.938, 9.694], [6.572, 10.102, 12.255], [1.655, 8.47, 8.15], [7.398, 9.168, 8.613], [2.803, 8.26, 12.317], [8.012, 10.368, 11.545], [7.309, 5.97, 11.006], [3.836, 0.393, 6.382], [2.869, 3.189, 7.612], [3.274, 6.855, 13.039], [0.127, 3.354, 7.916], [3.37, 5.478, 12.127], [7.943, 5.652, 6.333], [7.91, 9.407, 5.513], [2.158, 10.504, 9.753], [6.96, 10.434, 7.693], [0.224, 8.67, 10.369], [5.672, 6.67, 7.977], [6.789, 10.482, 6.072], [5.194, 10.15, 5.832], [2.709, 8.12, 10.684], [3.871, 9.444, 12.664], [5.534, 3.272, 6.738], [10.278, 8.418, 11.914], [0.074, 8.82, 6.036], [6.182, 8.06, 8.672], [6.534, 6.389, 6.645], [7.602, 4.289, 5.461], [2.514, 9.981, 6.13], [3.943, 3.288, 6.382], [4.744, 10.367, 10.378], [9.007, 8.393, 6.239], [5.003, 10.437, 11.994], [3.984, 0.674, 7.987], [2.973, 6.073, 6.551], [8.116, 2.613, 7.364], [3.692, 1.853, 5.628], [0.241, 3.028, 11.263], [1.858, 4.328, 9.63], [9.042, 3.619, 8.212], [3.614, 4.779, 5.728], [7.008, 1.477, 5.428], [4.55, 5.901, 11.082], [8.846, 6.849, 5.686], [1.736, 5.366, 11.879], [9.625, 9.726, 15.801], [8.65, 8.45, 7.837], [5.913, 5.393, 8.945], [3.622, 0.722, 9.559], [8.461, 1.451, 11.592], [9.101, 2.897, 11.25], [4.5, 2.806, 11.539], [5.924, 5.203, 10.546], [0.821, 3.772, 14.097], [5.812, 3.629, 10.97], [7.038, 2.917, 6.198], [7.869, 9.754, 10.039], [1.665, 5.462, 7.302], [4.833, 1.502, 12.436], [0.416, 6.134, 26.404], [3.815, 9.562, 16.207], [2.931, 4.443, 22.298], [8.056, 7.875, 24.395], [5.336, 0.879, 24.59], [1.063, 0.799, 20.818], [8.1, 2.623, 26.35], [6.64, 2.579, 22.513], [0.41, 2.634, 26.409], [7.726, 0.86, 22.363], [2.706, 7.818, 22.222], [10.416, 6.278, 21.059], [5.104, 9.689, 21.075], [0.409, 9.636, 26.41], [6.808, 4.374, 25.977], [7.782, 7.905, 22.239], [9.226, 9.642, 22.737], [3.949, 0.892, 20.82], [8.978, 0.617, 20.636], [10.467, 7.461, 17.115], [8.056, 4.372, 24.392], [8.1, 9.62, 26.356], [5.335, 4.379, 24.587], [1.558, 7.885, 25.981], [0.086, 0.882, 24.593], [2.569, 0.918, 22.267], [2.806, 7.89, 24.394], [6.124, 8.152, 14.743], [6.833, 6.186, 21.976], [8.056, 0.871, 24.397], [5.335, 7.882, 24.589], [3.983, 2.614, 22.738], [5.257, 2.644, 20.932], [0.083, 7.884, 24.594], [4.22, 2.63, 24.876], [6.806, 7.875, 25.98], [9.216, 2.436, 22.651], [6.597, 9.64, 22.586], [1.556, 0.884, 25.984], [8.105, 6.119, 26.35], [9.471, 2.629, 24.878], [9.498, 4.378, 20.89], [5.659, 2.628, 26.404], [2.852, 9.636, 26.354], [7.42, 0.997, 17.797], [0.372, 2.893, 18.972], [7.79, 4.395, 22.118], [0.09, 9.557, 21.185], [7.665, 10.147, 19.323], [1.492, 9.605, 22.597], [1.208, 7.923, 20.758], [10.389, 2.463, 21.006], [2.807, 4.382, 24.391], [2.857, 6.134, 26.345], [2.854, 2.637, 26.353], [9.473, 6.128, 24.878], [3.941, 6.167, 22.786], [1.486, 2.91, 22.062], [3.975, 4.176, 20.633], [9.469, 9.631, 24.882], [6.805, 0.874, 25.981], [6.838, 8.637, 20.331], [5.663, 6.128, 26.401], [4.224, 6.131, 24.872], [5.164, 9.78, 18.72], [0.085, 4.379, 24.593], [9.254, 6.225, 22.736], [3.933, 9.674, 22.755], [1.561, 4.382, 25.979], [4.219, 9.632, 24.88], [5.658, 9.627, 26.408], [2.806, 0.888, 24.398], [6.614, 6.594, 15.188], [0.369, 0.998, 13.99], [3.7, 3.909, 12.45], [5.861, 5.478, 14.141], [4.02, 8.058, 20.738], [3.734, 9.136, 17.83], [5.14, 2.48, 18.649], [9.335, 4.736, 17.312], [9.524, 8.878, 17.233], [0.324, 4.344, 17.977], [8.687, 4.192, 12.214], [6.135, 6.329, 16.823], [10.384, 2.424, 16.393], [1.541, 4.587, 16.805], [5.501, 6.121, 19.559], [6.861, 3.537, 16.713], [5.253, 1.476, 16.03], [2.493, 1.965, 15.495], [0.393, 6.148, 14.719], [8.356, 6.492, 15.038], [0.64, 5.591, 19.151], [1.519, 5.898, 22.136], [9.214, 7.916, 20.737], [3.679, 7.428, 17.905], [6.749, 3.959, 20.456], [9.885, 9.86, 18.65], [2.297, 9.76, 18.453], [6.14, 2.137, 17.275], [0.907, 2.264, 14.999], [6.499, 0.812, 20.53], [7.853, 8.595, 17.626]]}, "run_times": ["melt and quench of 2 cells with the learned potential PET-MAD, 64 runs (175 atoms): 2,248 to 10,662 s each on 4 vCPUs (AMD EPYC, Intel Xeon).", "r²SCAN relaxation, 127 runs (175 atoms): 218 to 2,602 s each on 16 vCPUs (AMD EPYC, Intel Xeon).", "HSE06 single point, 2 runs (175 atoms): 895 to 1,028 s each on 16 vCPUs (AMD EPYC)."]}